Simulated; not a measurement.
{"formula": "ScAgInSn", "space_group": "Pmmm", "property": "surface energy and work function", "of": {"face": "(0 1 0)", "termination": "half a plane of AgSn, with ScIn at 2.16 Å beneath it as cut"}, "method": {"name": "r²SCAN on a slab", "program": "dft", "known_error": "In our r²SCAN tests, work functions were 0.2 eV too low on average and up to 0.7 (37 faces of 16 crystals), and five elements' mean surface energies within 21% of measurement; compounds' are untested."}, "notes": ["The surface stress is rough: in our test on one face of a metal, it went from 0.8 to 1.9 N/m with the mesh and the thickness.", "The cut leaves half of one plane on each side, and a face that ends in a whole plane can have very different values.", "The slab is bare and stoichiometric. A learned potential (PET-OMat) chose its cut and starting positions, from which r²SCAN relaxed it. A reconstruction may have been missed, and no other thickness was tried.", "The values leave out spin–orbit coupling.", "The remaining notes are on the crystal's structure and ground state.", "r²SCAN puts grey tin, the reference for Sn, about 0.1 eV per atom too far below white tin, the metal (against the real difference in Mehl et al., arXiv:2010.07168). So a metal's formation energy can be about 0.1 eV too high for each Sn atom, as our fit to measured intermetallics also finds, with a wide scatter. That changes its energy above the hull only where elemental Sn is a competing phase."], "values": {"surface_energy_J_per_m2": 1.07, "work_function_eV": 4.58, "tensile_surface_stress_averaged_over_directions_N_per_m": 1.2, "outer_atoms_move_out_from_slab_middle_A": {"Ag": -0.27, "Sn": -0.04}}, "structure": {"cell": {"a": 4.246, "b": 4.33, "c": 4.607}, "sites": [["Sc", "1a", 0, 0, 0], ["Ag", "1g", 0, 0.5, 0.5], ["In", "1d", 0.5, 0, 0.5], ["Sn", "1f", 0.5, 0.5, 0]], "relaxed_in": "r²SCAN", "starting_structure": "a calculated one from the Alexandria database", "slab": {"atoms": 32, "thickness_A": 17.3, "surface_cell": {"a": 4.61, "b": 8.49, "gamma": 90.0}}}, "ground_state": {"method": "r²SCAN", "program": "dft", "energy_above_hull_meV_per_atom": 17, "magnetic_order": "none"}, "notes_on_the_results": {"notes": ["The cut breaks 10.2 Ag–In (3.03 Å), 10.2 Ag–Sn (3.13 Å), 10.2 In–Sn (3.16 Å), 10.2 Sc–Ag (3.16 Å) and 10.2 Sc–Sn (3.03 Å) bonds per nm², for the two new faces together.", "Another cut of this face gives 0.97 J/m², as the mean of its two sides."]}, "run_times": {"this_property": ["The learned potential PET-OMat, first guess at the structure, which DFT may not use (4 atoms): 9 s on 4 vCPUs (AMD EPYC).", "The learned potential PET-OMat, screening and relaxations of candidate slabs, 3 runs (at most 112 atoms): from 25 s (1 face) to 89 s (12 faces) on 16 vCPUs, summing to 2.5 min.", "r²SCAN relaxation in a fixed cell, 4 runs (cell with vacuum): from 11 s (12 atoms, 81 k-points, 4 steps) to 1.7 min (32 atoms, 40 k-points, 5 steps) on 16 vCPUs, summing to 2.7 min.", "r²SCAN single point, 5 runs: from 24 s (8 atoms, 1,260 k-points) to 46 s (32 atoms, 84 k-points, cell with vacuum) on 16 vCPUs, summing to 2.8 min.", "r²SCAN single point, 3 runs (4 atoms): from 14 s (2,535 k-points) to 35 s (2,106 k-points) on 4 vCPUs (AMD EPYC), summing to 63 s.", "Together these used 2.2 vCPU-hours.", "These runs were for 4 cuts of its faces together."]}}